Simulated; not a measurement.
{"formula": "HoMo3B7", "space_group": "Pnma", "property": "optical response and colour of a metal", "method": {"name": "r²SCAN", "program": "our DFT code", "known_error": "In our tests on 21 metals, its reflectance near 633 nm missed the measured one by 4 percentage points in the median, but by 19 to 28 in copper, TiN and AuAl₂, and in an earlier test by 38 in VN."}, "notes": ["The spectrum is that of independent particles, without local fields or spin–orbit coupling. The free electrons' damping isn't calculated, but taken as 0.1 eV. The transitions between bands are smeared by 0.1 eV, and their lifetimes, which would smooth peaks and dips, are left out.", "A reflectance is a flat surface's at normal incidence, and the colour is that of its mirror reflection in daylight. They and ε are means over polarisations. The film is free-standing and has that mean ε, and the sunlight is AM1.5G. The sphere is far smaller than the wavelength, and a value for a range is a mean over photon energy.", "The 4f electrons of Ho are held in the core, so every transition from or to them is missing.", "The lowest plasmon is taken as the first energy at which ε₁ rises through zero with an ε₂ under 2, or under 5 if that zero is sharp. The strongest peak of energy loss can lie far higher. Over 8 eV ε₁ often grazes zero, so the plasmon can be many eV wide, and another zero could have counted. Its energy hasn't been tested against measurement.", "The remaining notes are on the crystal's structure and ground state.", "Ho is calculated as trivalent, with its 4f electrons held in the core, so their moment and levels are left out. Its PAW file is pslibrary's, regenerated with an added f projector that was set by agreement with VASP."], "structure": {"cell": {"a": 11, "b": 3.092, "c": 12.825}, "sites": [["Ho", "4c", 0.0513, 0.25, 0.1918], ["Mo", "4c", 0.118, 0.25, 0.4732], ["Mo", "4c", 0.1598, 0.25, 0.9359], ["Mo", "4c", 0.1842, 0.25, 0.7018], ["B", "4c", 0.251, 0.25, 0.3265], ["B", "4c", 0.2694, 0.25, 0.0817], ["B", "4c", 0.3141, 0.25, 0.567], ["B", "4c", 0.334, 0.25, 0.8328], ["B", "4c", 0.4322, 0.25, 0.1157], ["B", "4c", 0.4625, 0.25, 0.5183], ["B", "4c", 0.4893, 0.25, 0.8626]], "relaxed_in": "r²SCAN", "starting_structure": "a measured one from the Crystallography Open Database"}, "values": {"unscreened_plasma_energy_of_free_electrons_eV": 2.88, "least_unscreened_plasma_energy_over_polarisations_eV": 2.33, "polarisation_of_plasmon_and_onset": "along b", "lowest_plasmon_eV": 22.28, "interband_onset_eV": null, "reflectance_percent": {"450 nm": 50, "550 nm": 51, "633 nm": 52, "650 nm": 52}, "permittivity_at_633_nm": {"ε1": 5.7, "ε2": 22}, "interband_ε2": {"0.5 eV": 64, "0.75 eV": 39, "1 eV": 34, "1.25 eV": 28, "1.5 eV": 31, "2 eV": 22, "3 eV": 18, "5 eV": 11}, "colour_CIELAB": {"L*": 77, "a*": 1, "b*": 1, "C*": 2}, "sunlight_absorbed_by_an_opaque_piece_percent": 45, "daylight_through_a_10_nm_film_percent": 21, "width_of_hyperbolic_range_eV": 0.0, "absorption_of_a_small_sphere_in_water_um2_per_um3": {"400 to 700 nm": 12, "700 to 1350 nm": 4.3}, "mean_interband_ε2_from_800_to_2500_nm": 36}, "ground_state": {"method": "r²SCAN", "program": "our DFT code", "energy_above_hull_meV_per_atom": 0, "magnetic_order_without_4f_moments": "none"}, "notes_on_the_results": {"notes": ["The free electrons' plasma energy is 2.88 eV (2.3 along a, 3.4 along b and 2.8 along c). The plasmon is given for light polarised along b, where the crystal conducts best. That polarisation's ε₁ first rises through zero at 0.86 eV, but with an ε₂ of 39 that is too damped to count as a plasmon. The lowest zero that is sharp, or has little loss, is the plasmon at 22.28 eV.", "For light polarised along b, the ε₂ of the transitions between bands is already over 1 at 0.3 eV, the lowest energy that is looked at, so no onset is given. A clear window, in which it stays under 1 just above the plasmon, is looked for only where the plasmon lies under 5 eV.", "At 633 nm, depending on the polarisation, it reflects 55% along a, 48% along b and 53% along c, a contrast of 7 points.", "The absorption of a small sphere of it in water has no strong, clear peak between 0.5 and 5 eV, but rises to 41 μm² per μm³ by 5 eV. The sphere's plasmon needs ε₁ near −3.5 and a small ε₂.", "From 2.79 eV to 6.79 eV, ε₁ is negative for one polarisation and positive for another, and that is the widest of several such stretches. But to count as hyperbolic it has to be larger in size than ε₂ in both, and no such range is 0.05 eV wide. Within that stretch it comes nearest at 3.68 eV, where ε is 1.5 + 14i along a, 6.1 + 13i along b and −1.7 + 15i along c."]}, "run_times": {"this_property": ["Our DFT code, r²SCAN single point with independent-particle optics (44 atoms, 144 k-points, 72-point k-mesh for the optics, 377 bands, k·p interpolation between the k-points): 2.5 min on 16 vCPUs (AMD EPYC)."]}}